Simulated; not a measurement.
{"formula": "C16H14BN6Tl", "space_group": "P2_1", "property": "refractive index and optical absorption", "method": {"name": "r²SCAN+rVV10 by independent particles, moved to HSE06's gap, without excitons, local fields, phonons or spin–orbit coupling", "program": "dft", "known_error": "In our tests on 54 crystals with direct gaps over 1.2 eV, it missed the refractive index measured below the gap by 3% on average, while Abbe numbers were about a quarter too high, and absorption near the edge was often only half the measured."}, "notes": ["Local fields would lower the index and the absorption most for light polarised perpendicular to its chains. If p, d or f levels of Tl form a band edge, spin–orbit coupling mixes them, which can brighten a weak or forbidden transition, though not one that parity forbids.", "The onsets share the error of HSE06's gap. In our tests on 150 semiconductors to which it gave 1 to 4 eV, HSE06 missed the measured gap by 0.3 eV on average, and was up to about 1 eV too narrow in ionic ones.", "Coordinates of k are in the reciprocal axes of the conventional cell.", "The remaining notes are on the crystal's structure and ground state.", "The gap in r²SCAN+rVV10 is typically 20 to 30% too narrow, by our tests."], "values": {"refractive_index_at_long_wavelengths": 1.87, "electronic_permittivity": 3.48, "refractive_index_at_589_nm": 1.93, "refractive_index_at_589_nm_by_polarisation": {"at 25° from c": 1.9, "along b": 1.94, "at 16° from a": 1.96}, "birefringence_at_long_wavelengths": 0.052, "birefringence_at_589_nm": 0.065, "abbe_number": 17, "onset_of_direct_absorption_at_1_per_μm_eV": 4.03, "onset_above_band_gap_eV": 0.03, "onset_of_direct_absorption_at_10_per_μm_eV": 4.08, "direct_absorption_at_589_nm_per_μm": 0, "efficiency_of_an_ideal_solar_cell_0.5_μm_thick_by_direct_absorption_percent": 0.0}, "structure": {"cell": {"a": 10.396, "b": 6.347, "c": 12.059, "beta": 98.89}, "sites": [["Tl", "2a", 0.2369, 0.0019, 0.2557], ["B", "2a", 0.4909, 0.2337, 0.7918], ["C", "2a", 0.0388, 0.2977, 0.9064], ["C", "2a", 0.0506, 0.525, 0.2033], ["C", "2a", 0.0522, 0.8927, 0.8364], ["C", "2a", 0.0763, 0.6755, 0.5745], ["C", "2a", 0.1443, 0.1768, 0.9521], ["C", "2a", 0.143, 0.3529, 0.6432], ["C", "2a", 0.152, 0.9671, 0.9181], ["C", "2a", 0.1648, 0.6751, 0.4996], ["C", "2a", 0.2349, 0.3377, 0.5718], ["C", "2a", 0.2479, 0.5022, 0.4971], ["C", "2a", 0.2574, 0.8317, 0.9688], ["C", "2a", 0.3066, 0.6452, 0.9284], ["C", "2a", 0.3455, 0.4923, 0.4228], ["C", "2a", 0.4053, 0.5851, 0.0128], ["C", "2a", 0.4429, 0.3387, 0.4212], ["C", "2a", 0.4871, 0.9075, 0.6602], ["N", "2a", 0.059, 0.7242, 0.1689], ["N", "2a", 0.0636, 0.5181, 0.6459], ["N", "2a", 0.3229, 0.8794, 0.0708], ["N", "2a", 0.3571, 0.6435, 0.3464], ["N", "2a", 0.4123, 0.7272, 0.0968], ["N", "2a", 0.4598, 0.5899, 0.2969], ["H", "2a", 0.0124, 0.8102, 0.5777], ["H", "2a", 0.0322, 0.4613, 0.9312], ["H", "2a", 0.0532, 0.7331, 0.8043], ["H", "2a", 0.1308, 0.47, 0.265], ["H", "2a", 0.133, 0.2259, 0.7016], ["H", "2a", 0.1686, 0.809, 0.4446], ["H", "2a", 0.2211, 0.2455, 0.0121], ["H", "2a", 0.2775, 0.568, 0.8488], ["H", "2a", 0.2966, 0.1996, 0.5755], ["H", "2a", 0.3868, 0.1655, 0.8082], ["H", "2a", 0.4042, 0.84, 0.6912], ["H", "2a", 0.4606, 0.1992, 0.4722], ["H", "2a", 0.4717, 0.4537, 0.0187], ["H", "2a", 0.4861, 0.4139, 0.7578]], "relaxed_in": "r²SCAN+rVV10", "starting_structure": "a measured one from the Crystallography Open Database"}, "ground_state": {"method": "r²SCAN+rVV10", "program": "dft", "energy_above_hull_meV_per_atom": 259, "magnetic_order": "none"}, "notes_on_the_results": {"notes": ["Every transition is moved up by 0.74 eV, which makes the least direct gap 4.03 eV, as in HSE06. The band gap in HSE06 is 4.00 eV, and without phonons nothing is absorbed between the two.", "The transition across r²SCAN+rVV10's least direct gap, at a point near k = (0.46, 0.44, 0.01), is weak: its Kane energy 2|p|²/m is 0.39 eV, as a mean over polarisations. Several states lie at each end, and the Kane energy is summed over those at one end. The first transition at that point whose mean Kane energy is 1 eV or more lies 0.19 eV higher. But absorption is strong just above that gap, so the transition across the least direct gap doesn't describe the edge.", "The polarisations' onsets lie close together: their spread, from where one reaches 1 per μm to where all do, is 0.01 eV.", "Up to 11 eV, the mean ε₂, smoothed by 0.1 eV, has peaks of 4.7 at 4.4 eV, 2.4 at 5.3 eV and 4.3 at 6.2 eV."]}, "run_times": {"this_property": ["HSE06 single point with band energies (76 atoms, 12 k-points, bands at 9 k-points): 69 s on 32 vCPUs (AMD EPYC).", "r²SCAN+rVV10 single point with independent-particle optics (76 atoms, 24 k-points, 12-point k-mesh for the optics, 311 bands, k·p interpolation between the k-points): 71 s on 16 vCPUs (AMD EPYC).", "r²SCAN+rVV10 single point with independent-particle optics (76 atoms, 24 k-points, 1 k-point for the optics, 107 empty bands): 65 s on 16 vCPUs (AMD EPYC).", "Together these used 73 vCPU-minutes."]}}